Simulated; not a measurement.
{"formula": "BaPtGa2", "space_group": "Cmcm", "property": "surface energy and work function", "of": {"face": "(1 0 0)", "termination": "BaPtGa2, with BaPtGa2 at 2.11 Å beneath it as cut"}, "method": {"name": "r²SCAN on a slab", "program": "dft", "known_error": "In our r²SCAN tests, work functions were 0.2 eV too low on average and up to 0.7 (37 faces of 16 crystals), and five elements' mean surface energies within 21% of measurement; compounds' are untested."}, "notes": ["The surface stress is rough: in our test on one face of a metal, it went from 0.8 to 1.9 N/m with the mesh and the thickness.", "The slab is bare and stoichiometric. A learned potential (PET-OMat) chose its cut and starting positions, from which r²SCAN relaxed it. A reconstruction may have been missed, and no other thickness was tried.", "The values leave out spin–orbit coupling."], "structure": {"cell": {"a": 4.223, "b": 12.153, "c": 7.405}, "sites": [["Ba", "4c", 0, 0.0469, 0.25], ["Pt", "4c", 0, 0.7768, 0.25], ["Ga", "8f", 0, 0.3212, 0.0595]], "relaxed_in": "r²SCAN", "starting_structure": "a calculated one from the Alexandria database", "slab": {"atoms": 40, "thickness_A": 10.6, "surface_cell": {"a": 7.4, "b": 12.15, "gamma": 90.0}}}, "values": {"surface_energy_J_per_m2": 0.98, "work_function_eV": 3.72, "tensile_surface_stress_averaged_over_directions_N_per_m": 0.6, "outer_atoms_move_out_from_slab_middle_A": {"Ba": -0.06, "Pt": -0.17, "Ga": 0.04}}, "ground_state": {"method": "r²SCAN", "program": "dft", "energy_above_hull_meV_per_atom": 1, "magnetic_order": "none"}, "notes_on_the_results": {"notes": ["The cut breaks 17.8 Ba–Ga (3.50 to 3.74 Å), 8.9 Pt–Ga (2.60 Å), 4.4 Ba–Ba (4.22 Å), 4.4 Ba–Pt (3.50 Å) and 4.4 Ga–Ga (2.87 Å) bonds per nm², for the two new faces together."]}, "run_times": {"this_property": ["The learned potential PET-OMat, first guess at the structure, which DFT may not use (8 atoms): 11 s on 4 vCPUs (AMD EPYC).", "The learned potential PET-OMat, screening and relaxations of candidate slabs, 3 runs (at most 112 atoms): from 45 s (1 face) to 3.0 min (13 faces) on 16 vCPUs (AMD EPYC), summing to 4.6 min.", "r²SCAN relaxation in a fixed cell, 3 runs (cell with vacuum): from 19 s (24 atoms, 45 k-points, 5 steps) to 75 s (40 atoms, 15 k-points, 6 steps) on 16 vCPUs, summing to 2.1 min.", "r²SCAN single point, 6 runs: from 22 s (8 atoms, 1,521 k-points) to 3.3 min (24 atoms, 104 k-points, cell with vacuum) on 16 vCPUs (Intel Xeon), summing to 8.0 min.", "Together these used 3.9 vCPU-hours.", "These runs were for 3 cuts of its faces together."]}}